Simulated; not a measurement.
{"step": "NH* → H* + N*", "face": "Mo(110)", "about": "Part of a network of reactions for the thermal atomic layer deposition of Mo on itself. The slab was cut from the crystal at rev-vdW-DF2's lattice (a = 3.149 Å), and is 6.7 Å thick, with its lowest 50% of atoms held. In rev-vdW-DF2's tests of this slab with Cl, CO and an adatom, a finer k-mesh than the energies' moved an energy of adsorption by up to 0.03 eV (1.5%), a wider cell (where the site was the same) by 0.02 eV (0.8%), and more held layers by 0.02 eV (0.9%), where the percentages are of those energies' mean size. ", "method": "Plane-wave PAW DFT in our DFT code. rev-vdW-DF2 made the structures and vibrations, from starts that learned potentials proposed, and r²SCAN+rVV10, optB88-vdW and RPBE are single points on those structures. optB88-vdW is close kin to rev-vdW-DF2, so their agreement shows little, and RPBE has no dispersion, so it binds large fragments too weakly. A star marks what is adsorbed. Each fragment is alone in its cell on a clean face, where a film that grows is crowded and rough. Energies are electronic, with no zero-point energy unless they say so. The slab is Mo64, with its lowest 32 atoms held, in a cell of 1.12 nm² by 22.5 Å, with a dipole correction. Its k-mesh is 2×2 shifted for structures and 3×3 for energies, which are extrapolated from a Gaussian smearing of 0.2 eV. Each energy had a search for lower electronic states. rev-vdW-DF2's also tested for a magnet, and the other methods have spin only where it found one. Wavenumbers are with the slab held still, so by the reduced mass the stretch of a bond to one of its atoms is too low, by up to about half where that atom is much the lighter. Reactants and products are each at their lowest found, and apart, from runs that aren't among those timed here. Atoms count as bonded within 1.22 times the sum of their covalent radii plus 0.1 Å, and hollows of different stacking aren't told apart.", "search": "The learned potential PET-MAD began 18 scans and 40 guesses with the bonds half made, and refined the lowest, which it also tried at 24 other places. Another learned potential climbed from 32 copies of the lowest tops. DFT tried 2 of the lowest paths, and a lower one may exist. Moves between sites and conformers are taken to be faster than the step. One calculator jumped between all these structures, which is the likely cause of any warning on its trajectory's energy.", "known_errors": ["Against 15 barriers of small molecules on Ru, Rh, Ir and NiAl, derived from measurements (three are those of functionals that match molecular beams, one of them RPBE), the mean absolute error was 0.41 eV (46% of the mean size) in rev-vdW-DF2, 0.50 (55%) in r²SCAN+rVV10, 0.35 (39%) in optB88-vdW and 0.16 (18%) in RPBE. On average rev-vdW-DF2 put the 7 from the gas 0.56 eV (77%) too low, the 5 splittings on the surface 0.29 eV (31%) too low and the 3 recombinations 0.28 eV (22%) too high. In rev-vdW-DF2, 29 differences between them of over 0.2 eV (0.87 on average) were 58% off, and 86% had the right sign. So rev-vdW-DF2 missed our pass mark (0.2 eV and 25%, with differences under 50% off and 85% right in sign). RPBE met it. Trends between faces are barely tested. No measured case had a halogen, a precursor or a large ligand, or was on Mo or a silicide.", "A random 162 steps were searched again on PET-MAD alone, about three times as hard and from another seed. In rev-vdW-DF2 its top was over 0.1 eV lower (about 14% of a typical barrier) in 24, and that much higher in 11. Only 10 of the lower ones were converged saddles that lead to the products, and those were at most 0.5 eV lower.", "As a test of the program alone, VASP made r²SCAN+rVV10 single points on the same structures for 1099 steps of smaller fragments without spin. Its barriers differed from our DFT code's by a mean 0.004 eV (0.6% of their mean size), and by at most 0.03."], "outcome": "The top is a saddle that was converged on DFT's forces, with a negative curvature along its mode. DFT relaxations from its two sides gave the structures before and after it. Those could stop at 0.05 eV/Å, so either may be a shelf and no true minimum.", "top_above_the_reactants_eV": {"rev-vdW-DF2": 1.16, "r²SCAN+rVV10": 1.21, "optB88-vdW": 1.22, "RPBE": 1.19, "range": "0.06 eV, 5% of their mean size (0.06 eV without RPBE)"}, "reaction_energy_eV": {"rev-vdW-DF2": -0.2, "r²SCAN+rVV10": -0.25, "optB88-vdW": -0.2, "RPBE": -0.2, "range": "0.05 eV, 24% of their mean size (0.05 eV without RPBE)", "signs": "agree"}, "rates": {"about": "By transition-state theory, at kT/h over the highest in free energy of the top and the two sides, with no tunnelling, diffusion or count of equivalent paths. Where two fragments meet, a constant is per site, and is to be multiplied by both coverages. The adsorbate's atoms vibrate harmonically on a rigid slab, with imaginary modes and those under 50 cm⁻¹ raised to that, which understates the entropy of what is loosely bound.", "°C": [200, 300, 400], "forward": {"rev-vdW-DF2_zero_point_change_to_the_top_eV": -0.19, "rev-vdW-DF2_prefactor_over_the_top_at_300_°C_per_s": "1.2e+13", "log10_rate_constant_per_s": {"rev-vdW-DF2": [2.6, 4.5, 5.9], "r²SCAN+rVV10": [2.1, 4.1, 5.5], "optB88-vdW": [2.0, 4.0, 5.4], "RPBE": [2.4, 4.3, 5.7], "range": [0.6, 0.5, 0.5], "range_without_RPBE": [0.6, 0.5, 0.5]}}, "backward": {"rev-vdW-DF2_zero_point_change_to_the_top_eV": -0.08, "rev-vdW-DF2_prefactor_over_the_top_at_300_°C_per_s": "1.4e+13", "log10_rate_constant_per_s": {"rev-vdW-DF2": [-0.6, 1.8, 3.6], "r²SCAN+rVV10": [-1.7, 0.9, 2.8], "optB88-vdW": [-1.2, 1.3, 3.2], "RPBE": [-0.9, 1.6, 3.4], "range": [1.1, 0.9, 0.8], "range_without_RPBE": [1.1, 0.9, 0.8]}}}, "in_rev-vdW-DF2": {"apart": {"NH*": "N to 3 Mo", "H*": "H to 3 Mo", "N*": "N to 3 Mo"}, "along_the_path": {"before": {"eV_against_the_top_on_the_structures_mesh": -1.14, "parting_N1–H2_Å": 1.03, "bonded": "N to 3 Mo"}, "top": {"eV_against_the_top_on_the_structures_mesh": 0.0, "parting_N1–H2_Å": 1.3, "bonded": "N to 3 Mo; H to 2 Mo"}, "after": {"eV_against_the_top_on_the_structures_mesh": -1.3, "parting_N1–H2_Å": 2.8, "bonded": "N to 3 Mo; H to 3 Mo"}}, "at_the_top": {"bonds_to_the_slab_Å": {"N1–Mo(s)": [2.03, 2.05, 2.05], "H2–Mo(s)": [2.06, 2.09]}, "own_bonds_Å": {"N1–H2": 1.3}, "bader_charge_e": -1.14, "bader_charges_e": {"N1": -1.19, "H2": 0.04}, "work_function_eV": {"clean": 4.84, "with_it": 4.9}, "d_band_centre_of_the_bonded_atoms_when_clean_eV": -0.21, "largest_move_of_a_slab_atom_Å": 0.13, "wavenumbers_cm-1": "1258i 288 353 515 519 1081", "structure_Å": "N1 0.00 0.00 1.22; H2 -1.05 0.76 1.31; Mo(s) 1.35 -0.95 0.04; Mo(s) 0.34 1.68 0.08; Mo(s) -1.47 -0.87 0.08"}}, "run_times": ["a search for a fragment's poses with the learned potential PET-MAD (66 atoms): 68 s on 16 vCPUs (AMD EPYC).", "a search for a step's saddles with the learned potential PET-MAD (66 atoms): 191 s on 16 vCPUs (AMD EPYC).", "rev-vdW-DF2 search for a saddle and its ends in our DFT code, with the learned potential PET-MAD choosing the steps (66 atoms): 608 s on 16 vCPUs (AMD EPYC).", "rev-vdW-DF2 relaxation of a slab in our DFT code (64 atoms): 29 s on 16 vCPUs (AMD EPYC).", "rev-vdW-DF2 single point on a slab in our DFT code, with a search for lower electronic states, 3 runs (64 to 66 atoms): 19 to 269 s each on 16 vCPUs (AMD EPYC).", "r²SCAN+rVV10 single point on a slab in our DFT code, with a search for lower electronic states, 2 runs (64 to 66 atoms): 105 to 123 s each on 16 vCPUs (AMD EPYC).", "optB88-vdW single point on a slab in our DFT code, with a search for lower electronic states, 2 runs (64 to 66 atoms): 37 to 44 s each on 16 vCPUs (AMD EPYC).", "RPBE single point on a slab in our DFT code, with a search for lower electronic states, 2 runs (64 to 66 atoms): 28 to 32 s each on 16 vCPUs (AMD EPYC).", "searches for saddles and their ends with a learned potential, and not DFT (66 atoms): 11 s on one shared H100.", "rev-vdW-DF2 force constants of an adsorbate by finite differences in our DFT code (66 atoms): 153 s on 16 vCPUs (AMD EPYC)."]}